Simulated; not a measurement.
{"formula": "Cu2ZnB2O6", "space_group": "P2_1/c", "property": "relaxed structure and formation energy", "method": {"name": "r²SCAN+U (U = 3 eV on Cu)", "program": "dft", "known_error": "On oxides, oxysalts and halides of mono- and divalent Cu in our tests, each left out of the fit of its elements' energies, it missed measured formation enthalpies by 0.02 eV per atom on average. Its competing phases and elements may have used one too. Put on one zero, their energies agreed within 0.13 meV per atom in nine of ten, but about one magnetic run in fifty ended in another state."}, "notes": ["The hull is built from a list of measured and predicted phases of these elements, in the same method. Most of those were relaxed by a learned potential and then loosely by DFT, which in a few left the potential's cell as it was.", "The energies of the metals with a U, and of O₂, F₂ and Cl₂, each have a shift that is fitted to measured formation enthalpies.", "A label such as Cu1 counts that element's sites, in the structure's order.", "Our list of phases has no other structure of this formula, so none was compared.", "The relaxed crystal is itself among the listed phases, one from the Materials Project.", "In our tests on ten oxides and oxychlorides of divalent Cu, the gap in r²SCAN with a U missed measured ones by 0.4 eV on average, and was from 1.0 too narrow to 0.4 too wide.", "r²SCAN+U can choose the wrong magnetic order, or give one to a crystal that really has none."], "caution": "Some of these results are doubtful; see the notes after them.", "values": {"formation_energy_eV_per_atom": -1.814, "energy_above_hull_meV_per_atom": 42, "band_gap_eV": 2.16, "gap_is_direct": true, "least_direct_gap_eV": 2.16, "density_g_per_cm3": 4.67, "volume_Å3_per_atom": 10.03, "magnetic_order": "antiferromagnetic", "kind_of_order_is_decided_in_this_method": true, "net_moment_μB_per_formula_unit": 0.0, "dimensions_of_bonding": 3, "is_polar": false, "nearest_neighbours_Å": {"B–O": 1.33, "Cu–O": 1.87, "Zn–O": 2.02}, "neighbours": {"Cu1": "5 O (4 at 1.87 to 2.06 and 1 at 2.39 Å) [distorted CuO₅ square pyramid]", "Cu2": "6 O (4 at 1.91 to 1.97 and 2 at 2.56 to 2.72 Å) [1 more O at 3.19 Å]", "Zn": "6 O (5 at 2.02 to 2.14 and 1 at 2.52 Å) [ZnO₆ octahedron, uneven bonds, angles 77 to 107°]", "B1 and B2": "3 O at 1.33 to 1.44 Å", "O1": "1 B at 1.36 Å, 1 Cu at 1.99 Å and 2 Zn at 2.09 and 2.52 Å", "O2": "1 B at 1.35 Å and 3 Cu (1 at 1.96, 1 at 1.97 and 1 at 2.72 Å)", "O3": "2 Cu at 1.87 and 1.91 Å and 2 Zn at 2.02 and 2.04 Å", "O4 and O5": "1 B at 1.33 to 1.35 Å, 2 Cu (1 at 1.94 to 1.96 and 1 at 2.39 to 2.56 Å) and 1 Zn at 2.10 to 2.14 Å", "O6": "2 B at 1.41 and 1.44 Å (132° apart) and 1 Cu at 2.06 Å"}, "shortest_distances_of_other_pairs_Å": {"Cu–B": 2.48, "Cu–Zn": 2.96, "Cu–Cu": 3.0, "Zn–Zn": 3.25}, "lowest_mixture_of_other_formulas": [{"formula": "Zn4B6O13", "space_group": "I-43m", "share_of_atoms": 0.523, "formation_energy_eV_per_atom": -2.392, "structure_is_from": "the Materials Project"}, {"formula": "CuO", "space_group": "C2/c", "share_of_atoms": 0.318, "formation_energy_eV_per_atom": -0.813, "structure_is_from": "the Materials Project"}, {"formula": "CuB2O4", "space_group": "I-42d", "share_of_atoms": 0.159, "formation_energy_eV_per_atom": -2.182, "structure_is_from": "the Materials Project"}], "energy_above_that_mixture_meV_per_atom": 42}, "structure": {"cell": {"a": 3.252, "b": 14.861, "c": 9.166, "beta": 94.71}, "sites": [["Cu", "4e", 0.1663, 0.2406, 0.1216], ["Cu", "4e", 0.1948, 0.0432, 0.6368], ["Zn", "4e", 0.2857, 0.6381, 0.6323], ["B", "4e", 0.3161, 0.6522, 0.0952], ["B", "4e", 0.346, 0.0799, 0.1656], ["O", "4e", 0.1591, 0.1164, 0.0414], ["O", "4e", 0.1788, 0.5733, 0.0361], ["O", "4e", 0.1872, 0.1558, 0.738], ["O", "4e", 0.2761, 0.7333, 0.0281], ["O", "4e", 0.3973, 0.506, 0.7053], ["O", "4e", 0.4842, 0.1519, 0.2627]], "relaxed_in": "r²SCAN+U (U = 3 eV on Cu)", "before_relaxation": {"source": "a calculated one from the Materials Cloud three-dimensional crystals database, as copied in the data set Massive Atomic Diversity", "space_group": "P2_1/c", "cell": {"a": 3.29, "b": 14.86, "c": 9.251, "beta": 96.67}, "sites": [["Cu", "4e", 0.1549, 0.2385, 0.128], ["Cu", "4e", 0.2013, 0.0446, 0.6399], ["Zn", "4e", 0.2603, 0.6407, 0.6355], ["B", "4e", 0.3086, 0.6506, 0.0943], ["B", "4e", 0.3354, 0.0781, 0.1665], ["O", "4e", 0.124, 0.1154, 0.0464], ["O", "4e", 0.1653, 0.5704, 0.0358], ["O", "4e", 0.2004, 0.1564, 0.7388], ["O", "4e", 0.2561, 0.7324, 0.0304], ["O", "4e", 0.4095, 0.5085, 0.7006], ["O", "4e", 0.4713, 0.1492, 0.2657]]}}, "notes_on_the_results": {"notes": ["DFT reaches this structure both by itself and after a learned potential has taken the relaxation's first steps. No distortion of lower symmetry was looked for, except any that an order of spins or orbitals brings, so the crystal may be unstable against one.", "The formation energy is relative to Cu's fitted energy, hcp Zn, α-rhombohedral B and O₂'s fitted energy.", "Occupations of the d shells' natural orbitals, out of 1 for each spin, with U = 3 eV on Cu: Cu1, majority 1.00 × 3, 0.99 × 2 and minority 1.00 × 2, 0.99 × 2, 0.34; Cu2, majority 1.00 × 3, 0.99 × 2 and minority 1.00 × 3, 0.98, 0.33.", "The electrons with a U may settle in several states, and this is the lowest that a search found in this cell.", "The band gap is direct, at Γ."]}, "run_times": {"relaxation_and_ground_state": ["The learned potential PET-MAD, first guess at the structure, which DFT may not use (44 atoms): 23 s on 4 vCPUs (AMD EPYC).", "r²SCAN+U single point, 54 runs (spin-polarised): from 12 s (44 atoms, 20 k-points, light settings) to 2.4 min (44 atoms, 96 k-points) on 16 vCPUs, summing to 28 min.", "r²SCAN+U single point (44 atoms, 20 k-points, light settings): 20 s on 4 vCPUs (AMD EPYC).", "r²SCAN+U search for the lowest filling of the orbitals, 3 runs (44 atoms, 10 k-points, spin-polarised, light settings): 82 s to 16 min each on 4 vCPUs (AMD EPYC), summing to 31 min.", "r²SCAN+U relaxation, 4 runs (44 atoms, spin-polarised): from 44 s (16 k-points, 6 steps) to 70 s (20 k-points, 4 steps) on 16 vCPUs (AMD EPYC), summing to 3.7 min.", "r²SCAN+U single point with band energies, 2 runs (44 atoms, 96 k-points, spin-polarised): 1.8 min (bands at 5 k-points) and 2.7 min (bands at 63 k-points) on 16 vCPUs (AMD EPYC).", "Together these used 12 vCPU-hours."]}}